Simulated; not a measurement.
{"formula": "TaCu2Zn3", "space_group": "P4/mmm", "property": "Bader charges", "method": {"name": "r²SCAN, with Bader's analysis of the density", "program": "our DFT code", "known_error": "In our tests on over 100 crystals, our DFT code's and VASP's mean charges of an element differed by 0.01 e in the median, and by about 0.3 e at most, in perchlorates, where our DFT code's match a calculation with all the electrons."}, "notes": ["Sites are numbered by element in the order of the structure's list, and are given only where an element's atoms differ by 0.05 e or more.", "A Bader charge is not an oxidation state: in a salt it's usually smaller, and in an alloy it also counts how the atoms share the space.", "Our own script averages the atoms' charges, and gives any maximum of the density on a bond between two like atoms of a non-metal or metalloid to those atoms.", "Electrons between the atoms, as in an electride, count as an atom's unless the density has a maximum there.", "The values leave out spin–orbit coupling."], "values": {"mean_charges_e": {"Ta": 0.56, "Cu": -0.18, "Zn": -0.07}, "charges_of_unlike_sites_e": {"Zn1": 0.17, "Zn2": -0.18}, "mean_basin_volumes_Å3": {"Ta": 16.6, "Cu": 12.7, "Zn": 13.0}}, "structure": {"cell": {"a": 2.857, "c": 9.936}, "sites": [["Ta", "1a", 0, 0, 0], ["Cu", "2g", 0, 0, 0.3466], ["Zn", "1d", 0.5, 0.5, 0.5], ["Zn", "2h", 0.5, 0.5, 0.1954]], "relaxed_in": "r²SCAN", "starting_structure": "a calculated one from the Alexandria database"}, "ground_state": {"method": "r²SCAN", "program": "our DFT code", "energy_above_hull_meV_per_atom": 39, "magnetic_order": "none"}, "run_times": {"this_property": ["Our DFT code, r²SCAN single point with Bader charges (6 atoms, 1,152 k-points): 22 s on 4 vCPUs (AMD EPYC)."]}}